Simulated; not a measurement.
{"formula": "Sr2AgSn8", "space_group": "P4/mmm", "property": "electric field gradients and quadrupole couplings", "method": {"name": "r²SCAN", "program": "dft", "known_error": "In our tests on 74 crystals, 83 quadrupole couplings of various elements lay typically 10% from the measured ones, and within 25% four times in five, though small ones can be far off."}, "notes": ["The gradients are for atoms at rest. Vzz is the tensor's principal value of largest size. A coupling is the size of eQVzz/h, for the isotope's tabulated quadrupole moment Q (Stone, IAEA, INDC(NDS)-0833, 2021). A site's number counts its element's sites in the structure's order.", "Spin–orbit coupling is left out, which can move the gradients at and beside Sn. In our tests it moved some heavy elements' by next to nothing, and Bi's in Bi₂Se₃ by over half.", "The remaining notes are on the crystal's structure and ground state.", "r²SCAN puts grey tin, the reference for Sn, about 0.1 eV per atom too far below white tin, the metal (against the real difference in Mehl et al., arXiv:2010.07168). So a metal's formation energy can be about 0.1 eV too high for each Sn atom, as our fit to measured intermetallics also finds, with a wide scatter. That changes its energy above the hull only where elemental Sn is a competing phase."], "caution": "Some of these results are doubtful; see the notes after them.", "values": {"sites": {"Sr": {"Vzz_1e21_V_per_m2": -0.45, "asymmetry": 0.0, "Vzz_axis": "along c", "isotope": "87Sr", "quadrupole_coupling_size_MHz": 3.29, "highest_NQR_line_MHz": 0.549}, "Ag": {"Vzz_1e21_V_per_m2": null}, "Sn1": {"Vzz_1e21_V_per_m2": 14.1, "asymmetry": 0.06}, "Sn2": {"Vzz_1e21_V_per_m2": 13.6, "asymmetry": 0.0}, "Sn3": {"Vzz_1e21_V_per_m2": 11.2, "asymmetry": 0.08}}}, "structure": {"cell": {"a": 4.956, "c": 12.526}, "sites": [["Sr", "2g", 0, 0, 0.3107], ["Ag", "1a", 0, 0, 0], ["Sn", "2e", 0, 0.5, 0.5], ["Sn", "2h", 0.5, 0.5, 0.3133], ["Sn", "4i", 0, 0.5, 0.1242]], "relaxed_in": "r²SCAN", "starting_structure": "a calculated one from the Alexandria database"}, "ground_state": {"method": "r²SCAN", "program": "dft", "energy_above_hull_meV_per_atom": 135, "magnetic_order": "none"}, "notes_on_the_results": {"notes": ["In 10²¹ V/m², Vzz comes out as +0.24 (asymmetry 0.00) at Ag. That isn't given as a value, since it changes much with the k-points.", "At Sr, a coarser mesh of k-points changes the gradient by 12%.", "At Sn1, Sn2 and Sn3, a coarser mesh of k-points may change the gradient by up to a quarter, or by 0.04 × 10²¹ V/m² where it is small."]}, "run_times": {"this_property": ["r²SCAN single point with electric field gradients (11 atoms, 600 k-points): 13 s on 16 vCPUs (AMD EPYC).", "r²SCAN single point with electric field gradients (11 atoms, 294 k-points): 20 s on 4 vCPUs (AMD EPYC).", "Together these used 4.8 vCPU-minutes."]}}